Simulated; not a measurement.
{"formula": "Y2Pd4GaSn3", "space_group": "P-4m2", "property": "Mössbauer parameters", "of": {"nucleus": "119Sn"}, "method": {"name": "r²SCAN", "program": "dft", "known_error": "In our tests its isomer shifts missed 27 measured ones by 0.12 mm/s on average, and its splittings were typically a quarter off, and too large for tin(II)."}, "notes": ["The parameters are for atoms at rest. Velocities are for the γ ray of 23.87 keV. The splitting has the sign of eQVzz, for the excited level's tabulated quadrupole moment Q of −132 mb (Stone, IAEA, INDC(NDS)-0833, 2021). A site's number counts its element's sites in the structure's order.", "The isomer shift is against CaSnO₃ or SnO₂, from the density at the nucleus by a straight line that is fitted to the measured shifts of 27 sites. How well it ranks similar crystals hasn't been tested.", "Spin–orbit coupling is left out, which can move the gradients at and beside Sn. In our tests it moved some heavy elements' by next to nothing, and Bi's in Bi₂Se₃ by over half."], "structure": {"cell": {"a": 4.364, "c": 10.905}, "sites": [["Y", "2g", 0, 0.5, 0.2556], ["Pd", "1a", 0, 0, 0], ["Pd", "1b", 0.5, 0.5, 0], ["Pd", "2g", 0, 0.5, 0.6294], ["Ga", "1c", 0.5, 0.5, 0.5], ["Sn", "1d", 0, 0, 0.5], ["Sn", "2g", 0, 0.5, 0.8645]], "relaxed_in": "r²SCAN", "starting_structure": "a guess, made by putting other elements into a known structure and scaling its cell"}, "values": {"sites": {"Sn1": {"isomer_shift_mm_per_s": 1.58, "quadrupole_splitting_mm_per_s": 0.63, "Vzz_1e21_V_per_m2": -7.55, "asymmetry": 0, "Vzz_axis": "along c"}, "Sn2": {"isomer_shift_mm_per_s": 1.64, "quadrupole_splitting_mm_per_s": 0.08, "Vzz_1e21_V_per_m2": -0.95, "asymmetry": 0.48, "Vzz_axis": "along c (towards a neighbouring Pd)"}}, "mean_isomer_shift_mm_per_s": 1.62}, "ground_state": {"method": "r²SCAN", "program": "dft", "energy_above_hull_meV_per_atom": 63, "magnetic_order": "none"}, "notes_on_the_results": {"notes": ["At Sn2, a coarser mesh of k-points changes the quadrupole splitting by 0.01 mm/s.", "By Löwdin's projections, Sn1's valence shell holds 1.26 s and 2.86 p electrons, of which the p orbital along the axis of Vzz holds 1.07 electrons, and the two across it 0.89 each on average; Sn2's valence shell holds 1.36 s and 2.98 p electrons, of which the p orbital along the axis of Vzz holds 0.95 electrons, and the two across it 1.02 each on average. These counts move charge from anions to cations, so they compare only between sites with like neighbours, and to about 0.03 electron. In our tests an imbalance of under 0.2 electron followed the gradient poorly. In a few test crystals an s electron was worth about +3.6 mm/s of shift, and a p electron −0.4."]}, "run_times": {"this_property": ["r²SCAN single point with electric field gradients, 2 runs (10 atoms): 14 s (968 k-points) and 32 s (1,960 k-points) on 16 vCPUs.", "r²SCAN single point (10 atoms, 432 k-points): 49 s on 4 vCPUs (Intel Xeon).", "Together these used 16 vCPU-minutes."]}}